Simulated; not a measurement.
{"formula": "Ca8Pt2Ge", "space_group": "Cm", "property": "orbital make-up of the electronic states", "method": {"name": "r²SCAN, with Löwdin's projections of the states", "program": "our DFT code", "known_error": "In our tests on 61 crystals, our DFT code and VASP agreed within 0.05 eV on a centre and 1 point on a share nine times in ten, but another choice of orbitals often changes a share by 10 to 60% of itself, and typically moves a centre by 0.1 eV, or by 0.3 for an early metal's d and 0.7 for a metal's p."}, "notes": ["Our DFT code projects the states on free atoms' orbitals, made orthogonal by Löwdin's method, and our own script averages over energy, so counts and shares are approximate.", "A shell's centre is the mean energy of the middle 80% of its filled states, over all its element's atoms, and its marks are the means around their 10% and 90% points. Its count includes its share of the bonds, so a formally empty shell has one too.", "Energies are from the Fermi level, and states are counted down to −12 eV, or −17 for Ge 4s and Ge 4p. A shell may have gaps between its marks, so its centre is a mean and needn't be a level. Weight in a distant band can pull a mark far out, and the centre too.", "Densities of states are of both spins, and are converged to about 5%, except beside narrow peaks and in dips. Those at the Fermi level are averaged over about 0.1 eV, so beside a steep edge they take in its tail.", "The rest of the states lies in shells that aren't named, such as most elements' outer s, or in no orbital, as between the atoms. Most metals' empty p shells aren't projected on, so their neighbours' counts and shares take in part of that weight.", "The empty d shell of Ca is projected on for the shares, and not for the counts.", "The d shell of Ca is wide enough to take in part of the neighbours' states, so its weight at the Fermi level can be too high.", "These states are calculated without spin–orbit coupling, which would split Pt 5d."], "structure": {"cell": {"a": 8.967, "b": 13.162, "c": 5.817, "beta": 105.24}, "sites": [["Ca", "2a", 0, 0, 0], ["Ca", "2a", 0.2653, 0, 0.6104], ["Ca", "4b", 0.128, 0.2692, 0.8019], ["Ca", "4b", 0.3315, 0.3661, 0.3772], ["Ca", "4b", 0.4337, 0.134, 0.2019], ["Pt", "4b", 0.1362, 0.1855, 0.3074], ["Ge", "2a", 0.6305, 0, 0.9242]], "relaxed_in": "r²SCAN", "starting_structure": "a calculated one from the Alexandria database"}, "values": {"filled_shells": {"Pt 5d": {"electrons_per_atom": 9.5, "centre_eV": -3.11, "lower_mark_eV": -3.3, "upper_mark_eV": -2.9}, "Ge 4s": {"electrons_per_atom": 1.8, "centre_eV": -7.92, "lower_mark_eV": -8.0, "upper_mark_eV": -5.2}, "Ge 4p": {"electrons_per_atom": 4.3, "centre_eV": -1.6, "lower_mark_eV": -2.5, "upper_mark_eV": -0.5}}, "states_at_the_fermi_level_per_eV_per_atom": 0.48, "mean_states_per_eV_per_atom_in_ranges_from_the_fermi_level": {"−1.5 to 0 eV": 0.49, "−0.3 to 0 eV": 0.5, "0 to 0.3 eV": 0.47, "0 to 1.5 eV": 0.85}, "shares_at_the_fermi_level_percent": {"Ca 3d": 56, "Ge 4p": 8, "Pt 5d": 2, "the rest": 33}, "states_at_the_fermi_level_per_eV_per_atom_of_its_element": {"Ca 3d": 0.37, "Pt 5d": 0.058, "Ge 4s": 0.025, "Ge 4p": 0.42}}, "ground_state": {"method": "r²SCAN", "program": "our DFT code", "energy_above_hull_meV_per_atom": 107, "magnetic_order": "none"}, "notes_on_the_results": {"notes": ["Within 1.5 eV of the Fermi level the density of states, per eV and atom and averaged over about 0.1 eV, is highest (1.38) at +1.45 eV. Within 1.5 eV of the Fermi level it is lowest (0.31) at the lower end of that range."]}, "run_times": {"this_property": ["Our DFT code, r²SCAN single point with density of states, 2 runs (11 atoms, 175 k-points, 972-point k-mesh for the density of states): 88 to 98 s each on 16 vCPUs (AMD EPYC).", "Of these, the runs added for the analysis of the shells (methods run: r²SCAN) used 23 vCPU-minutes.", "Of these, the runs added for the analysis of the Fermi level (methods run: r²SCAN) used 26 vCPU-minutes.", "A calculation may also rest on runs that weren't added for it."]}}